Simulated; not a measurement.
{"formula": "CoP2", "space_group": "P2_1/c", "property": "the gap in a hybrid whose share of exact exchange follows the crystal's screening", "method": {"name": "a dielectric-dependent hybrid, starting from the crystal as relaxed in r²SCAN", "program": "dft", "run_in": "DD-r²SCANH", "in_general": "DD-r²SCANH is r²SCAN with a share 1/ε∞ of exact exchange at every range. Elements beyond Ni bring spin–orbit coupling, except beside some lanthanides. Zero-point motion, narrowing wide gaps by up to 1 eV, is omitted. Allowing for both, over 39 solids (Riemelmoser et al., 2026, Nat. Commun. 17, 8323) its mean error was 0.1 eV for gaps under 4.5 eV and 0.4 above. HSE06 rivals it only below 2 eV. The DFT code gives the permittivity and the levels, and our own scripts find the band edges among them.", "caveats": ["If this gap lies between the filled and the empty d levels of Co, a hybrid may overstate it, since in pyrite HSE06 sets such levels over 1 eV farther apart than GW does (Zhang and Jiang, 2021, Front. Chem. 9, 747972).", "This hybrid has no fitted number, but its authors chose r²SCAN as its base by agreement with measured band gaps, and this crystal may have been among those compared."]}, "notes": ["The DFT code calculated the crystal as relaxed in r²SCAN, with no atom moved, in the dielectric-dependent hybrid DD-r²SCANH, which here is r²SCAN with 4.7% exact exchange at every range.", "If this gap lies between the filled and the empty d levels of Co, a hybrid may overstate it, since in pyrite HSE06 sets such levels over 1 eV farther apart than GW does (Zhang and Jiang, 2021, Front. Chem. 9, 747972)."], "values": {"band_gap_by_DD-r²SCANH_in_eV": 0.74, "excess_of_the_least_direct_gap_over_the_band_gap_by_DD-r²SCANH_in_eV": 0, "electronic_permittivity_by_r²SCAN": 21.12}, "structure": {"cell": {"a": 5.519, "b": 5.523, "c": 5.586, "beta": 114.34}, "sites": [["Co", "4e", 0.2279, 0.0019, 0.2123], ["P", "4e", 0.1607, 0.1279, 0.8187], ["P", "4e", 0.3424, 0.6262, 0.1327]], "relaxed_in": "r²SCAN", "starting_structure": "a measured one from the Crystallography Open Database"}, "notes_on_the_results": {"notes": ["That share is the inverse of the electronic permittivity, which by perturbation theory in r²SCAN is 21.1, the mean of the principal values 20.4, 20.6 and 22.4.", "Band gap in DD-r²SCANH, without spin–orbit coupling: 0.74 eV, direct, at the zone-boundary point k = (0.5, 0, 0). Here k is in the reciprocal axes of the conventional cell."]}, "run_times": {"this_calculation": ["r²SCAN DFPT permittivity and Born charges with their ground state (12 atoms, 252 k-points, 252-point k-mesh for the density and further k-points of its own for the field's response): 63 s on 16 vCPUs (Intel Xeon).", "r²SCAN-based global hybrid single point (12 atoms, 90 k-points): 33 s on 16 vCPUs (AMD EPYC).", "r²SCAN-based global hybrid single point with band energies (12 atoms, 90 k-points, bands at 12 k-points): 90 s on 16 vCPUs (AMD EPYC).", "Together these used 50 vCPU-minutes."]}}